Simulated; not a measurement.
{"formula": "BaAl2Te4", "space_group": "P4/nbm", "property": "surface energy and band edges", "of": {"face": "(2 1 0)", "termination": "Te (out of BaAl2Te2), with Te at 1.28 Å, BaAl2Te (out of BaAl2Te2) at 1.92 Å and Te at 2.57 Å beneath it as cut"}, "method": {"name": "r²SCAN+rVV10 on a slab", "program": "dft"}, "notes": ["The cut isn't flat, but goes round some atoms.", "The cut breaks 9.4 Ba–Te (3.60 Å) bonds per nm², for the two new faces together.", "The slab is bare and stoichiometric. A learned potential (PET-OMat) chose its cut and starting positions, from which r²SCAN+rVV10 relaxed it.", "The values leave out spin–orbit coupling.", "The remaining notes are on the crystal's structure and ground state.", "The gap in r²SCAN+rVV10 is typically 20 to 30% too narrow, by our tests.", "With spin–orbit coupling a gap in r²SCAN+rVV10 is usually too narrow, so it needn't be nearer the real one than the gap without."], "caution": "Some of these results are doubtful; see the notes after them.", "structure": {"origin_choice": 2, "cell": {"a": 8.551, "c": 6.709}, "sites": [["Ba", "2a", 0.25, 0.25, 0], ["Al", "2c", 0.75, 0.25, 0], ["Al", "2d", 0.75, 0.25, 0.5], ["Te", "8m", 0.0821, 0.9179, 0.2513]], "relaxed_in": "r²SCAN+rVV10", "starting_structure": "a measured one from the Crystallography Open Database", "slab": {"atoms": 42, "thickness_A": 11.5, "surface_cell": {"a": 6.71, "b": 19.12, "gamma": 90.0}}}, "values": {"surface_energy_J_per_m2": null, "ionisation_energy_eV": null, "electron_affinity_eV": null}, "ground_state": {"method": "r²SCAN+rVV10", "program": "dft", "energy_above_hull_meV_per_atom": 0, "magnetic_order": "none"}, "notes_on_the_results": {"notes": ["More than 3.5 Å below the face, neighbouring atoms move 0.7 Å against each other as the slab relaxes, so it may no longer be a piece of this crystal. So its figures are unreliable, and none is given as a value."], "on_the_method": {"known_error": "None applies, since it gives no value."}}, "run_times": {"this_property": ["The learned potential PET-OMat, first guess at the structure, which DFT may not use (14 atoms): 12 s on 4 vCPUs (AMD EPYC).", "The learned potential PET-OMat, screening and relaxations of candidate slabs, 3 runs (at most 128 atoms): from 42 s (1 face) to 7.6 min (12 faces) on 16 vCPUs, summing to 9.3 min.", "r²SCAN+rVV10 relaxation in a fixed cell, 7 runs (cell with vacuum): from 26 s (42 atoms, 3 k-points, 5 steps) to 97 s (84 atoms, 4 k-points, 4 steps) on 16 vCPUs (AMD EPYC), summing to 6.5 min.", "r²SCAN+rVV10 single point, 8 runs (cell with vacuum): from 15 s (28 atoms, 9 k-points) to 77 s (70 atoms, 6 k-points) on 16 vCPUs (AMD EPYC), summing to 5.8 min.", "r²SCAN+rVV10 single point, 5 runs: from 7 s (14 atoms, 3×3×3 k-mesh) to 45 s (56 atoms, 1 k-point, cell with vacuum) on 4 vCPUs (AMD EPYC), summing to 2.0 min.", "r²SCAN+rVV10 single point with band energies, 3 runs (cell with vacuum): from 56 s (42 atoms, 9 k-points, bands at 20 k-points) to 3.5 min (84 atoms, 4 k-points, bands at 12 k-points) on 16 vCPUs (AMD EPYC), summing to 6.9 min.", "r²SCAN+rVV10 single point with band energies, 2 runs (14 atoms, bands at 1 k-point): 8 s (36 k-points) and 8 s (3×3×3 k-mesh) on 4 vCPUs (AMD EPYC).", "HSE06 single point with band energies (14 atoms, 36 k-points, bands at 1 k-point): 29 s on 16 vCPUs (AMD EPYC).", "HSE06 single point, 3 runs (cell with vacuum): from 4.8 min (56 atoms, 1 k-point) to 16 min (42 atoms, 2 k-points) on 16 vCPUs (AMD EPYC), summing to 31 min.", "Together these used 16 vCPU-hours.", "These runs were for 4 cuts of its faces together."]}}